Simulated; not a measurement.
{"formula": "Sr2Au4In2Ga", "space_group": "I4/mmm", "property": "plasma frequency and Fermi velocity", "method": {"name": "r²SCAN", "program": "The DFT code and BoltzTraP2 26.3.1", "known_error": "In our tests on 28 metals, its plasma frequencies missed the measured ones by 13% in the median and were mostly too high, most of all in the magnets Fe and FeSn, at 1.7 and 2.6 times the measured."}, "notes": ["BoltzTraP2 interpolated the bands from 641 irreducible k-points. The sums over the Fermi surface are at 300 K, without spin–orbit coupling. The plasma frequency is Drude's, unscreened. All electrons are taken to have one mean free path λ, which isn't calculated. Correlations that make electrons heavier are left out."], "structure": {"cell": {"a": 6.99, "c": 8.902}, "sites": [["Sr", "4d", 0, 0.5, 0.25], ["Au", "8h", 0.2589, 0.2589, 0], ["In", "4e", 0, 0, 0.3206], ["Ga", "2a", 0, 0, 0]], "relaxed_in": "r²SCAN", "starting_structure": "a calculated one from the Alexandria database"}, "values": {"plasma_frequency_eV": 5.84, "rms_fermi_velocity_1e5_m_per_s": 9.42, "resistivity_times_mean_free_path_1e-16_ohm_m2": 14.2, "lowest_plasma_frequency_eV": 5.5, "highest_plasma_frequency_eV": 6.48, "resistivity_times_mean_free_path_along_best_axis_1e-16_ohm_m2": 11.8, "resistivity_times_mean_free_path_along_worst_axis_1e-16_ohm_m2": 15.7}, "ground_state": {"method": "r²SCAN", "program": "dft", "energy_above_hull_meV_per_atom": 127, "magnetic_order": "none"}, "notes_on_the_results": {"notes": ["The plasma frequency is 5.50 eV in the ab plane and 6.48 along c, with a root mean square of 5.84. On their own k-mesh, these sums have 0.36 states per eV and atom at the Fermi level.", "The resistivity times λ is 15.7 × 10⁻¹⁶ Ω m² in the ab plane and 11.8 along c, with a harmonic mean of 14.2."]}, "run_times": {"this_property": ["r²SCAN single point with band energies (9 atoms, 192 k-points, bands at 40 k-points): 17 s on 4 vCPUs (AMD EPYC).", "r²SCAN single point with band energies, 6 runs (9 atoms, 192 k-points): from 12 s (bands at 102 k-points) to 25 s (bands at 320 k-points) on 16 vCPUs (AMD EPYC), summing to 1.9 min.", "BoltzTraP2, band interpolation and Boltzmann transport, 4 runs (9 atoms, 7 bands): from 10 s (40 irreducible k-points) to 15 s (102 irreducible k-points) on 4 vCPUs (AMD EPYC), summing to 50 s.", "Together these used 35 vCPU-minutes."]}}